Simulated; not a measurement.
{"formula": "NiRu3Rh2", "space_group": "P-1", "property": "Mössbauer parameters", "of": {"nucleus": "99Ru"}, "method": {"name": "r²SCAN", "program": "dft", "known_error": "In our tests its isomer shifts missed 11 measured ones by 0.06 mm/s on average, of a range of 1.9."}, "notes": ["The parameters are for atoms at rest. Velocities are for the γ ray of 89.4 keV. The coupling is eQVzz, for the excited level's tabulated quadrupole moment Q of +231 mb (Stone, IAEA, INDC(NDS)-0833, 2021). A site's number counts its element's sites in the structure's order.", "The hyperfine field rests on the calculated magnetic order, leaves out its orbital and dipolar parts, which can be as large, and isn't given as a value. In our tests on two oxides, with parallel spins, it was 0.9 and 2.9 times the measured one.", "The isomer shift is against Ru metal, from the density at the nucleus by a straight line that is fitted to the measured shifts of 11 sites. Four of those are complex ions, which we calculated in salts of our own choice. We haven't compared this nucleus's calculated couplings with measured ones.", "The gradients are those of the magnetic state, whose order, uneven filling of the orbitals or slight distortion can give a site a gradient or an asymmetry that the structure's symmetry forbids."], "caution": "The crystal's structure or ground state is in some doubt; see the notes after the results.", "values": {"sites": {"Ru1": {"isomer_shift_mm_per_s": -0.03, "quadrupole_coupling_mm_per_s": 0.16, "Vzz_1e21_V_per_m2": 2.03, "asymmetry": 0.36, "Vzz_axis": "at 88° to its shortest bond (to Ru)", "contact_hyperfine_field_T": null}, "Ru2": {"isomer_shift_mm_per_s": 0.01, "quadrupole_coupling_mm_per_s": 0.11, "Vzz_1e21_V_per_m2": 1.42, "asymmetry": 0.31, "Vzz_axis": "along c", "contact_hyperfine_field_T": null}, "Ru3": {"isomer_shift_mm_per_s": -0.02, "quadrupole_coupling_mm_per_s": 0.17, "Vzz_1e21_V_per_m2": 2.24, "asymmetry": 0.46, "Vzz_axis": "at 57° to its shortest bond (to Ni)", "contact_hyperfine_field_T": null}}, "mean_isomer_shift_mm_per_s": -0.02}, "structure": {"cell": {"a": 4.631, "b": 5.027, "c": 6.816, "alpha": 83.46, "beta": 89.94, "gamma": 89.95}, "sites": [["Ni", "2i", 0.0846, 0.4143, 0.335], ["Ru", "2i", 0.0829, 0.7538, 0.9981], ["Ru", "2i", 0.4129, 0.0812, 0.1661], ["Ru", "2i", 0.4129, 0.7482, 0.5024], ["Rh", "2i", 0.0811, 0.0883, 0.6639], ["Rh", "2i", 0.4191, 0.4199, 0.8317]], "relaxed_in": "r²SCAN", "starting_structure": "a calculated one from the Alexandria database"}, "ground_state": {"method": "r²SCAN", "program": "dft", "energy_above_hull_meV_per_atom": 70, "magnetic_order": "ferromagnetic", "kind_of_order_is_decided_in_this_method": false}, "notes_on_the_results": {"notes": ["At Ru1 the calculation gives a contact hyperfine field of −3.0 T, counted as positive along the crystal's net spin moment.", "At Ru2 the calculation gives a contact hyperfine field of −2.3 T, counted as positive along the crystal's net spin moment.", "At Ru3 the calculation gives a contact hyperfine field of −3.7 T, counted as positive along the crystal's net spin moment.", "By Löwdin's projections, Ru1's d orbitals hold 7.20 electrons, and dxy + dx²−y² − (dxz + dyz)/2 − dz² is −0.01, with z along the axis of Vzz; Ru2's d orbitals hold 7.20 electrons, and dxy + dx²−y² − (dxz + dyz)/2 − dz² is +0.05, with z along the axis of Vzz; Ru3's d orbitals hold 7.22 electrons, and dxy + dx²−y² − (dxz + dyz)/2 − dz² is −0.01, with z along the axis of Vzz. These counts move charge from anions to cations, so they compare only between sites with like neighbours, and to about 0.03 electron. A positive imbalance makes Vzz more positive, but uneven p orbitals, which aren't counted, often outweigh it.", "The remaining notes are on the crystal's structure and ground state.", "The magnetic order is undecided, since the lowest states are too close to rank with confidence. DFT often gives a metal weak moments that the real one lacks, so this one's may not be real."]}, "run_times": {"this_property": ["r²SCAN single point with electric field gradients, 2 runs (12 atoms, spin-polarised): 3.4 min (560 k-points) and 5.4 min (1,176 k-points) on 16 vCPUs (Intel Xeon).", "r²SCAN single point (12 atoms, 540 k-points, spin-polarised): 4.8 min on 16 vCPUs (Intel Xeon).", "Together these used 3.6 vCPU-hours."]}}